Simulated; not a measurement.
{"formula": "VO(AsO4)", "space_group": "Pnma", "property": "relaxed structure and formation energy", "method": {"name": "r²SCAN", "program": "dft", "known_error": "On oxides and halides in our tests, it missed measured formation enthalpies by 0.07 eV per atom and volumes by 1% on average. Its competing phases and elements may have used any of our builds. Put on one zero, their energies agreed within 0.13 meV per atom in nine of ten, but about one magnetic run in fifty ended in another state."}, "notes": ["A learned potential took the relaxation's first steps, and DFT finished it. No distortion of lower symmetry was looked for, except any that an order of spins or orbitals brings, so the crystal may be unstable against one.", "The hull is built from a list of measured and predicted phases of these elements, in the same method. Most of those were relaxed by a learned potential and then loosely by DFT, which in a few left the potential's cell as it was.", "In our tests the cohesive energies of 22 transition metals missed by 0.4 eV per atom on average, and a compound carries its elements' errors in proportion.", "A label such as O1 counts that element's sites, in the structure's order.", "The formation energy is relative to bcc V, black As (not its usual form) and O₂ molecules.", "The relaxed crystal is itself among the listed phases, one from the Materials Project.", "In our tests on thirteen oxides of pentavalent V, the gap in r²SCAN was from 13% narrower than the measured one to 30% wider, and more often wider."], "structure": {"cell": {"a": 7.812, "b": 6.337, "c": 7.328}, "sites": [["V", "4c", 0.1714, 0.25, 0.2364], ["As", "4c", 0.3805, 0.25, 0.6184], ["O", "4c", 0.0632, 0.25, 0.0027], ["O", "4c", 0.2016, 0.25, 0.4871], ["O", "4c", 0.3627, 0.25, 0.1696], ["O", "8d", 0.1207, 0.5401, 0.2572]], "relaxed_in": "r²SCAN", "before_relaxation": {"source": "a calculated one from the Materials Cloud three-dimensional crystals database, as copied in the data set Massive Atomic Diversity", "space_group": "Pnma", "cell": {"a": 7.727, "b": 6.376, "c": 7.479}, "sites": [["V", "4c", 0.17, 0.25, 0.2371], ["As", "4c", 0.379, 0.25, 0.6145], ["O", "4c", 0.0694, 0.25, 0.0051], ["O", "4c", 0.1933, 0.25, 0.4833], ["O", "4c", 0.3671, 0.25, 0.1788], ["O", "8d", 0.1209, 0.5391, 0.2562]]}}, "values": {"formation_energy_eV_per_atom": -1.86, "energy_above_hull_meV_per_atom": 0, "cohesive_energy_eV_per_atom": 4.97, "band_gap_eV": 2.26, "gap_is_direct": false, "least_direct_gap_eV": 2.28, "density_g_per_cm3": 3.77, "volume_Å3_per_atom": 12.96, "magnetic_order": "none", "dimensions_of_bonding": 3, "is_polar": false, "nearest_neighbours_Å": {"V–O": 1.57, "As–O": 1.67}, "neighbours": {"V": "5 O (1 at 1.57 and 4 at 1.85 to 1.91 Å) [VO₅ square pyramid; 1 more O at 2.51 Å]", "As": "4 O (2 at 1.67, 1 at 1.68 and 1 at 1.70 Å) [AsO₄ tetrahedron, angles 105 to 114°]", "O1": "1 As at 1.68 Å and 1 V at 1.91 Å (As–O–V 148°)", "O2": "1 As at 1.70 Å and 1 V at 1.85 Å (As–O–V 132°)", "O3": "1 V at 1.57 Å", "O4": "1 As at 1.67 Å and 1 V at 1.89 Å (As–O–V 137°)"}, "shortest_distances_of_other_pairs_Å": {"V–V": 3.91}, "lowest_mixture_of_other_formulas": [{"formula": "As2O5", "space_group": "P2_12_12_1", "share_of_atoms": 0.5, "formation_energy_eV_per_atom": -1.209, "structure_is_from": "the Materials Project"}, {"formula": "V2O5", "space_group": "P4/n", "share_of_atoms": 0.5, "formation_energy_eV_per_atom": -2.478, "structure_is_from": "our own calculations"}], "energy_above_that_mixture_meV_per_atom": -17}, "measured": ["Measured on VAsO5 (P21/c): volume 11.92 Å³/atom (298 K, diffraction)."], "notes_on_the_results": {"notes": ["Through its 5 O, V shares corners with 4 As. Through its 4 O, As shares corners with 4 V.", "The V₂O₅ in the mixture lies 12 meV per atom below a measured form, which is in space group Pmmn (COD 2020756).", "Another structure of this formula, one built by analogy with a form of VPO₅, in space group Cc, lies 4 meV per atom below the crystal, which counts as a tie, and its volume is about 4% smaller.", "Another structure of this formula, a measured one (COD 2229493) in space group P2_1/c, lies 2 meV per atom above the crystal, which counts as a tie, and its volume is about 6% smaller.", "No moments survive from a start with parallel spins.", "The band gap is indirect, from a point near k = (0, 0, 0.4) to Γ. The least direct gap lies at Γ. Here k is in the reciprocal axes of the conventional cell."]}, "run_times": {"relaxation_and_ground_state": ["The learned potential PET-OMat, first guess at the structure, which DFT may not use (28 atoms): 11 s on 4 vCPUs (AMD EPYC).", "r²SCAN single point (28 atoms, 36 k-points, spin-polarised): 24 s on 4 vCPUs (AMD EPYC).", "r²SCAN single point (28 atoms, 120 k-points): 9 s on 16 vCPUs (AMD EPYC).", "r²SCAN relaxation (28 atoms, 36 k-points, 9 steps): 16 s on 16 vCPUs (AMD EPYC).", "r²SCAN single point with band energies (28 atoms, 36 k-points, bands at 56 k-points): 14 s on 16 vCPUs (AMD EPYC).", "r²SCAN single point with band energies, 2 runs (28 atoms, 36 k-points): 16 s (bands at 8 k-points) and 16 s (bands at 7 k-points) on 4 vCPUs (AMD EPYC).", "Together these used 15 vCPU-minutes."]}}